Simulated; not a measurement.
{"subject": "Diffusion of one In adatom on Si(111), with one Cl on each top Si atom", "series": ["Adatoms on Si(111), with one Cl on each top Si atom, in which the adatom changes"], "substrate": "The cell has Cl₉H₉Si₅₄ and one adatom, in 11.53 × 11.53 Å at 120°, and is 26.1 Å high. The slab was cut from the bulk crystal, with 3 bilayers and an H-capped back. The lowest bilayer and its H are held. Its lattice constants are r²SCAN+rVV10's. The clean slab was relaxed in each semilocal method, also from one random shake, which found nothing lower by over 0.02 eV.", "method": {"r²SCAN+rVV10": "Plane-wave PAW in the DFT code, with a cutoff of 510 eV (the middle of a smooth one), 2 × 2 k-points centred on Γ, Gaussian smearing of 0.01 eV extrapolated to zero, and a dipole correction. Spin is collinear, with a free moment. Each site and saddle is converged to 0.03 eV/Å on DFT's own forces, and each saddle's DFT curvature along its path is negative or nearly zero, unless a doubt says otherwise. Forces had an SCF tolerance of 1e-6 eV an atom, which is looser than the default. Each energy had the default, and the program's search for lower electronic states.", "rev-vdW-DF2": "Converged in the same way in the same cell, with a cutoff of 510 eV. Its points began at r²SCAN+rVV10's, and it had no search of its own for other sites or paths.", "PBEsol": "Converged in the same way in the same cell, with a cutoff of 510 eV. Its points began at r²SCAN+rVV10's, and it had no search of its own for other sites or paths.", "HSE06+D3(BJ)": "Single points on r²SCAN+rVV10's structures, at 510 eV, with the search for lower electronic states. D3 has its published weights, under which its coefficients can jump along a path, so the barriers are HSE06's without it. Only each route's highest saddle was repeated.", "search": "The learned potential PET-MAD-S v1.6.0, corrected to this case's 14 r²SCAN+rVV10 points, proposed the structures. From 8 unlike places it found 2 sites and traced 1 path between sites. Exchange with the surface's atoms isn't covered. Every energy here is DFT's, but which sites a saddle joins, and the stability of each point in other directions, rest on that corrected potential. Two uncorrected potentials also relaxed starts on and between the surface's caps, and gave no new low site. Routes that stop at a minimum beneath the surface weren't sought.", "left_out": "The energies have no zero-point or thermal part, and no spin–orbit coupling. The cell is neutral, and the surface has no defects but those named."}, "known_errors": ["Against 87 measured barriers on flat faces, mostly of metals, r²SCAN+rVV10's median error is 26% (0.08 eV), more often too high than too low, which misses our mark of 20%. Between cases that share an adatom or a substrate and differ by over 0.1 eV, it has the right order in 169 of 186 pairs, with a mean error of 47% of the mean difference. The measurements have errors too, and those of different laboratories sometimes differ severalfold. Only 9 of them aren't on metals (Ge(001), Si(001), TiO2(110), graphene), and there the median error is 31% (0.09 eV), or 26% in PBEsol.", "Against 26 measured adsorption energies of metal atoms, nearly all on metals, r²SCAN+rVV10's median error is 26% (0.53 eV; always guessing the measured median gives 15%), and it binds too strongly in 21. That misses our mark of 10%.", "A harder search from other starts, begun on another potential, was made for 19 random cases of this sort (4 slower ones, on the less symmetric faces above all, had not ended, and may do worse). It changed 1 of 18 barriers by over 0.03 eV (+0.12 eV), and 3 more had a value in only one of the searches. Rearranged structures are only met by chance, and it met one over 0.1 eV below the usual search's lowest in 4 of those cases. In one its lowest site was 0.1 eV (3%) lower.", "Thicker or wider slabs of this sort weren't tried with an adatom."], "meanings": "An adsorption energy is from the clean slab and the free atom, and is negative where the atom binds. A barrier for hopping is the highest saddle on the lowest route that was found from the adatom's lowest site to a copy of it, less that site's energy. A structure counts as rearranged, and not as a site, if an atom of the slab has left its place, or if the adatom lies over 2 Å below where it would touch the slab from above (by covalent radii). The capping Cl isn't counted in that height, so a site may lie between the caps or under them. At a site no such Cl has come off the slab.", "doubts": ["Some of these results are doubtful; see the notes after them."], "energies_eV": {"barrier for hopping, in the easiest direction": {"r²SCAN+rVV10": 0.125, "rev-vdW-DF2": 0.113, "PBEsol": 0.134, "HSE06": 0.115}, "adsorption energy": {"r²SCAN+rVV10": -1.558, "rev-vdW-DF2": -1.593, "PBEsol": -1.775, "HSE06+D3(BJ)": -1.608}}, "agreement_between_methods": ["The barrier for hopping spans 0.021 eV among these 4 methods, or 17% of their mean size.", "The adsorption energy spans 0.217 eV among these 4 methods, or 13% of their mean size.", "They agree on the sign of each energy that more than one of them gives."], "rates_per_second": {"about": "At 25, 100, 250 and 400 °C, for crossing one copy of that saddle from the site that its barrier counts from, by transition-state theory with no tunnelling or recrossing. Every method takes r²SCAN+rVV10's prefactors, which treat the adatom alone, on a held slab, as a quantum harmonic oscillator. The prefactors haven't been checked against measurements, and an error of 0.1 eV in a barrier changes a rate 49-fold at 25 °C and 5.6-fold at 400 °C.", "hopping, in the easiest direction": {"prefactor": "1.3e12, 1.3e12, 1.3e12, 1.3e12 (from vibrations of 1.8, 1.8 and 2.6 THz at the site, and 2.4 and 2.7 THz across the saddle)", "note": "The barrier is under 3 kT from 250 °C in r²SCAN+rVV10, rev-vdW-DF2, PBEsol and HSE06. The motion is then no longer by separate hops, and the rate is only a scale.", "r²SCAN+rVV10": "1.0e10, 2.7e10, 8.3e10, 1.5e11", "rev-vdW-DF2": "1.6e10, 4.0e10, 1.1e11, 1.9e11", "PBEsol": "7.2e9, 2.1e10, 6.8e10, 1.3e11", "HSE06": "1.5e10, 3.7e10, 1.0e11, 1.8e11", "fastest_over_slowest": "2.3, 1.9, 1.6, 1.4"}}, "routes_in_r²SCAN+rVV10": {"barrier for hopping, in the easiest direction": "Routes of this height span the whole plane. On the corrected potential one of them has 2 moves, of 2.2 and 2.2 Å, and advances by (3.8, 0.0) Å."}, "sites_and_saddles_in_r²SCAN+rVV10": {"lowest site": {"nearest_neighbours_A": "3 Cl at 2.85", "height_over_the_clean_slab's_outermost_atom_A": 1.65, "most_displaced_atom_of_the_slab": "Si, by 0.13 Å", "adatom's_Hirshfeld_moment_muB": 0.0, "cell's_moment_muB": 0.5, "atoms_around_the_adatom_A": "In 0.00 0.00 0.00; Cl 0.00 2.29 -1.69; Cl 1.99 -1.15 -1.69; Cl -1.99 -1.15 -1.69; Si 0.00 2.23 -3.84; Si 1.93 -1.12 -3.83; Si -1.94 -1.12 -3.84"}, "saddle of the hop": {"energy_over_the_lowest_site_eV": 0.125, "nearest_neighbours_A": "2 Cl at 2.76", "height_over_the_clean_slab's_outermost_atom_A": 1.69, "most_displaced_atom_of_the_slab": "Cl, by 0.22 Å", "adatom's_Hirshfeld_moment_muB": 0.0, "cell's_moment_muB": 0.5, "adatom's_rough_share_of_the_motion_along_the_path": 0.97, "atoms_around_the_adatom_A": "In 0.00 0.00 0.00; Cl 1.09 1.83 -1.76; Cl -1.04 -1.86 -1.76; Cl -2.74 1.58 -1.69; Cl 2.78 -1.61 -1.68; Si 0.99 1.68 -3.91; Si -0.96 -1.70 -3.91"}, "other site 1": {"energy_over_the_lowest_site_eV": 0.014, "nearest_neighbours_A": "2 Cl at 2.85, 1 Cl at 2.86", "height_over_the_clean_slab's_outermost_atom_A": 1.66, "most_displaced_atom_of_the_slab": "Si, by 0.13 Å", "adatom's_Hirshfeld_moment_muB": 0.0, "cell's_moment_muB": 0.5, "atoms_around_the_adatom_A": "In 0.00 0.00 0.00; Cl 0.00 -2.29 -1.70; Cl -1.99 1.15 -1.70; Cl 1.99 1.15 -1.70; Si 0.00 -2.22 -3.84; Si -1.93 1.11 -3.84; Si 1.93 1.11 -3.84"}}, "clean_surface": {"band_edges_on_a_Γ_centred_3x3_mesh_from_the_vacuum_eV": {"r²SCAN+rVV10": [-5.93, -4.74], "HSE06+D3(BJ)": [-6.26, -4.64]}, "the_same_at_the_k_points_of_the_adatom's_runs,_which_can_miss_the_edges": {"r²SCAN+rVV10": [-5.93, -4.74], "HSE06+D3(BJ)": [-6.26, -4.64]}}, "free_atom": {"moment_muB": {"r²SCAN+rVV10": 1.0, "rev-vdW-DF2": 1.0, "PBEsol": 1.0, "HSE06+D3(BJ)": 1.0}}, "notes_on_the_results": {"doubts": ["In r²SCAN+rVV10 the lowest site, saddle of the hop and other site 1 have partly filled or nearly touching levels, so the energy and moment there may depend on the cell and the k-mesh, and no polaron was sought.", "For the lowest site and saddle of the hop, the program warned in HSE06+D3(BJ) that the state's uneven filling of the k-points may be an artefact of exact exchange.", "In HSE06+D3(BJ) the lowest site and saddle of the hop have partly filled or nearly touching levels, so the energy and moment there may depend on the cell and the k-mesh, and no polaron was sought."]}, "run_times": ["r²SCAN+rVV10 relaxation of a clean slab (72 atoms): 63 s on 16 vCPUs (AMD EPYC).", "search for sites and paths on the learned potential PET-MAD-S v1.6.0 (73 atoms): 36 s on 8 vCPUs (Intel Xeon).", "r²SCAN+rVV10 single points that steer the search in the DFT code, 4 runs (73 atoms): 12 to 17 s each on one H100.", "search for sites and paths on the learned potential PET-MAD-S v1.6.0, corrected to the DFT points so far, 2 runs (73 atoms): 185 to 187 s each on 8 vCPUs (AMD EPYC, Intel Xeon).", "r²SCAN+rVV10 points that settle a minimum, and its search for lower states, in the DFT code, 2 runs (73 atoms): 29 to 33 s each on one H100.", "r²SCAN+rVV10 points that settle a saddle, and its search for lower states, in the DFT code (73 atoms): 47 s on one H100.", "search for sites between the caps, on the learned potential PET-MAD-S v1.6.0 (73 atoms): 67 s on 16 vCPUs (AMD EPYC).", "search for sites between the caps, on the learned potential PET-OMat-S v1.0.0 (73 atoms): 32 s on 16 vCPUs (AMD EPYC).", "r²SCAN+rVV10 single point of a clean slab, with the search for lower states, in the DFT code (72 atoms): 93 s on 16 vCPUs (AMD EPYC).", "r²SCAN+rVV10 states of a free atom in the DFT code (1 atoms): 201 s on 8 vCPUs (AMD EPYC).", "r²SCAN+rVV10 single point of a clean slab, for its band edges, in the DFT code (72 atoms): 9 s on one H200.", "r²SCAN+rVV10 single points for the adatom's vibrations in the DFT code, 2 runs (73 atoms): 14 to 18 s each on one H100.", "rev-vdW-DF2 relaxation of a clean slab, 2 runs (72 atoms): 29 to 135 s each on 16 vCPUs (AMD EPYC).", "rev-vdW-DF2 single point of a clean slab, with the search for lower states, in the DFT code (72 atoms): 70 s on 16 vCPUs (AMD EPYC).", "rev-vdW-DF2 states of a free atom in the DFT code (1 atoms): 142 s on 8 vCPUs (AMD EPYC).", "rev-vdW-DF2 points that settle a minimum, and its search for lower states, in the DFT code, 2 runs (73 atoms): 24 to 27 s each on one H100.", "rev-vdW-DF2 points that settle a saddle, and its search for lower states, in the DFT code (73 atoms): 25 s on one H100.", "PBEsol relaxation of a clean slab, 2 runs (72 atoms): 15 to 85 s each on 16 vCPUs (AMD EPYC).", "PBEsol single point of a clean slab, with the search for lower states, in the DFT code (72 atoms): 77 s on 16 vCPUs (AMD EPYC).", "PBEsol states of a free atom in the DFT code (1 atoms): 118 s on 8 vCPUs (AMD EPYC).", "PBEsol points that settle a minimum, and its search for lower states, in the DFT code, 2 runs (73 atoms): 20 to 21 s each on one H100.", "PBEsol points that settle a saddle, and its search for lower states, in the DFT code (73 atoms): 24 s on one H100.", "HSE06+D3(BJ) single point of a clean slab, with the search for lower states, in the DFT code (72 atoms): 25 s on one H200.", "HSE06+D3(BJ) states of a free atom in the DFT code (1 atoms): 234 s on 8 vCPUs (AMD EPYC).", "HSE06+D3(BJ) single point of a clean slab, for its band edges, in the DFT code (72 atoms): 11 s on one H200.", "HSE06+D3(BJ) single points, with the search for lower states, in the DFT code (73 atoms): 35 s on one H100."]}